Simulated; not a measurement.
{"material": "amorphous SiO₂/largely crystalline HfO₂ with an oxide layer of 50% Ba and 50% Y, at 3.6×10¹⁴ cations/cm²", "family": "thinner and thicker dipole layers between amorphous silica and largely crystalline hafnia", "design": {"dopant": "Y", "codopant": "Ba", "share": 50, "cations": 4}, "added_cations_1e14_per_cm2": {"Ba": 1.81, "Y": 1.81}, "method": "Learned potentials made this structure. NEP89 quenched the two films, and PET-MAD relaxed them, and then, with every mass set to 25 u, melted the middle of the stack at 5000 K, held it at 3200 K for 4.5 ps, cooled it to 1400 K in 9 ps and then to 100 K, and relaxed it. r²SCAN at 500 eV (PAW, Γ point, dipole correction) then relaxed it for up to 12 steps, towards 0.12 eV/Å. Atoms tagged 0 stayed where the potentials put them, and those tagged 2 moved as one body. The undoped stacks' and crystalline oxides' values were calculated beforehand in the DFT code, with the same PAW files. A threshold shift is the vacuum step of a blank, which is the same stack with a layer of HfO₂, less this stack's. The blank's layer has as many cations as this one. What HSE06 adds to the blank is taken from a blank with eight. No cell was tested for whether bonds still join the silica to the hafnia.", "check_against_measurements": "At this dose the method failed its check. With La, Al and Y, mean shifts from the blank were 0.165 V off, where predicting no shift gives 0.166, though the three came out in the measured order. From the stack with no layer, which wasn't the check's zero, they were 0.05 V off. The measured values were interpolated or scaled from other doses, and the other elements and quantities are unchecked at this one. No measured shift was compared for Ba. Measured with Y alone, in other stacks: −0.14 V for 0.1 nm of its oxide, and −0.22 V for 0.7 nm (Zheng et al., IEEE Transactions on Electron Devices, 2022).", "limits": "There is no silicon channel, gate metal or fixed charge, and the layer was put at the interface by hand. The potentials have no explicit long-range electrostatics. PET-MAD's energies favour large dipoles more than r²SCAN's do, so it probably exaggerates differences between layers. The slab's free faces can set its gap. The melt's height is fixed by an assumed volume for each oxide, which the added thickness mostly repeats.", "note": "This is one small glass. Its step scatters from glass to glass by 0.6 to 1.2 V, depending on the layer, so only the mean of many is a prediction. A state's shares are as the DFT code divides it among the atoms, and another division would give other shares.", "zero_of_the_shifts": "The blank only adds HfO₂ to HfO₂, which should shift nothing, yet its vacuum step lies 0.21 ± 0.05 V from that of the stack with no layer, for an unknown cause. So the zero of these shifts is unsure by about that much, and those from the blank were mostly more negative than the measured ones.", "threshold_shift_of_all_cells_V": {"mean": -0.535, "standard_error": 0.074, "cells": 128, "mean_from_the_stack_with_no_layer": -0.322}, "r2SCAN": {"vacuum_step_hafnia_less_silica_eV": -1.895, "slab_gap_eV": 3.482, "highest_filled_state_shares": {"O": 0.93, "Si": 0.04, "Hf": 0.0, "Y": 0.0, "Ba": 0.03}, "lowest_empty_state_shares": {"O": 0.39, "Si": 0.0, "Hf": 0.61, "Y": 0.0, "Ba": 0.0}, "threshold_shift_V": 1.218, "largest_force_left_eV_per_angstrom": 1.036, "dopants": {"Ba": {"effective_coordination_number": 5.52, "oxygen_bond_angstrom": 2.707, "share_of_its_oxygens_on_Si": 0.42, "share_of_its_oxygens_on_Hf": 0.58}, "Y": {"effective_coordination_number": 5.02, "oxygen_bond_angstrom": 2.248, "share_of_its_oxygens_on_Si": 0.5, "share_of_its_oxygens_on_Hf": 0.6}}, "Si_O_Si_bridges": 46, "oxygens_on_one_Si": 5, "O_O_bonds": 0}, "structure_from_the_learned_potentials": {"cell_angstrom": [10.5, 10.5, 28.0], "elements": "O Si O Si O O O O O O Si O Si O O O O Si O Si O O O Si O O Si O O O O Si Si Si O O Si O Si O O O O O O O Si Si Si O Si O Si Si O Si O O O O Si O Si Si O O O O O O Si O O Hf O O O O O O O Hf O O Hf O O Hf Hf Hf Hf O O O O O Hf O O O O O Hf O Hf Hf Hf O Hf O Hf Hf O O O Hf O Hf Hf O O O O Hf O O O O O O Hf O O Hf O O Hf O O Hf Hf O O O O O O O Y O Ba Y Ba", "tags": "100011000101101101011011100110011111000111001110001001111000010000000100112112122211122211122211212112212121122112112112212212222112221121122211111111111", "positions_angstrom": [[1.283, 3.406, 10.074], [8.499, 0.38, 6.419], [6.005, 5.307, 8.011], [9.253, 5.872, 6.954], [4.977, 1.814, 11.66], [6.914, 4.231, 10.005], [2.183, 1.842, 8.199], [8.112, 10.235, 7.862], [0.698, 2.908, 6.279], [6.175, 8.899, 9.156], [9.8, 2.844, 7.126], [9.988, 6.323, 10.652], [1.003, 1.964, 9.334], [5.594, 0.103, 7.392], [2.169, 6.012, 11.076], [7.51, 1.301, 12.25], [1.512, 9.627, 7.868], [6.592, 8.27, 10.575], [10.091, 1.973, 8.463], [9.424, 7.489, 9.697], [4.429, 3.753, 9.844], [7.318, 10.379, 5.407], [6.57, 0.902, 9.816], [4.496, 3.396, 11.437], [6.128, 6.771, 11.092], [7.854, 5.862, 6.121], [1.434, 7.113, 6.104], [0.947, 0.679, 10.354], [2.912, 8.216, 9.795], [1.994, 0.681, 5.839], [9.397, 4.352, 7.492], [0.301, 9.749, 10.891], [8.904, 0.65, 12.897], [1.68, 4.444, 11.285], [4.706, 3.028, 15.351], [6.143, 9.542, 11.634], [5.011, 2.874, 6.204], [5.503, 6.865, 5.903], [4.252, 7.87, 5.911], [8.164, 8.084, 10.511], [8.386, 0.252, 14.4], [9.507, 10.082, 11.823], [9.069, 6.907, 8.217], [4.816, 9.271, 5.195], [10.366, 8.803, 9.629], [3.62, 7.85, 12.384], [6.738, 5.202, 11.331], [2.5, 8.381, 8.26], [2.096, 2.129, 6.595], [8.59, 2.023, 6.396], [2.488, 7.656, 11.285], [5.71, 4.23, 5.623], [5.738, 3.947, 8.887], [9.719, 5.745, 12.187], [8.141, 5.212, 12.094], [6.246, 0.758, 11.415], [0.372, 4.512, 12.243], [1.685, 7.072, 7.724], [0.053, 6.23, 5.986], [9.991, 10.393, 6.113], [1.025, 9.971, 6.338], [5.543, 4.427, 12.157], [6.66, 10.376, 8.574], [6.28, 5.552, 6.41], [3.852, 8.416, 7.378], [5.303, 1.534, 5.322], [3.381, 3.003, 6.17], [5.571, 2.79, 7.748], [1.128, 8.597, 5.51], [2.978, 3.637, 12.015], [5.718, 0.02, 5.769], [2.946, 6.941, 5.419], [8.625, 2.87, 15.736], [8.209, 9.302, 17.62], [6.43, 9.229, 20.985], [9.967, 6.591, 13.472], [2.239, 8.0, 17.516], [6.428, 3.982, 20.986], [9.644, 5.417, 17.024], [8.181, 3.656, 22.797], [8.18, 8.908, 22.798], [4.678, 5.097, 21.28], [6.458, 5.324, 17.054], [1.126, 10.49, 19.076], [10.057, 1.566, 18.776], [9.929, 9.23, 20.981], [1.187, 1.214, 22.744], [8.179, 10.345, 21.271], [10.166, 1.567, 15.228], [2.884, 1.41, 18.706], [8.134, 4.088, 17.288], [9.932, 1.256, 20.79], [4.681, 1.214, 22.744], [2.926, 3.984, 20.987], [8.063, 0.11, 19.154], [6.426, 0.187, 17.027], [4.681, 10.344, 21.272], [4.765, 0.135, 19.141], [1.177, 3.654, 22.805], [0.999, 10.43, 15.314], [4.644, 7.811, 18.666], [6.43, 6.507, 20.795], [2.929, 7.76, 22.376], [4.431, 2.633, 18.48], [2.929, 2.507, 22.372], [4.781, 4.052, 17.03], [9.93, 2.51, 22.372], [6.497, 2.778, 17.166], [1.15, 9.616, 17.094], [1.175, 8.907, 22.799], [1.179, 5.095, 21.279], [9.818, 6.59, 18.619], [5.247, 0.277, 14.056], [2.932, 1.26, 20.784], [10.013, 8.3, 17.379], [2.995, 6.457, 18.553], [4.675, 3.654, 22.8], [6.406, 6.7, 18.623], [4.724, 9.253, 17.264], [9.932, 3.979, 20.986], [8.172, 1.217, 22.742], [1.139, 5.766, 19.129], [1.186, 6.467, 22.748], [1.178, 10.346, 21.271], [8.149, 5.345, 19.127], [2.934, 6.51, 20.792], [2.928, 9.235, 20.99], [9.929, 6.506, 20.795], [8.181, 6.466, 22.75], [3.183, 5.266, 16.964], [6.372, 1.45, 18.666], [6.428, 1.257, 20.786], [4.681, 8.904, 22.798], [6.43, 7.758, 22.376], [1.081, 2.84, 15.351], [8.41, 2.681, 18.735], [9.93, 7.762, 22.374], [8.156, 7.865, 19.024], [1.235, 2.536, 18.507], [6.427, 2.509, 22.37], [8.181, 5.096, 21.277], [4.68, 6.464, 22.754], [4.264, 8.479, 15.579], [9.739, 0.448, 17.131], [4.765, 5.326, 19.132], [6.612, 8.184, 17.099], [10.082, 1.696, 13.206], [3.053, 0.167, 17.143], [5.056, 8.718, 13.688], [1.324, 8.771, 11.701], [0.992, 5.39, 15.168], [6.551, 1.606, 15.172], [2.904, 1.489, 14.175]]}, "structure_after_r2SCAN": {"cell_angstrom": [10.5, 10.5, 28.0], "elements": "O Si O Si O O O O O O Si O Si O O O O Si O Si O O O Si O O Si O O O O Si Si Si O O Si O Si O O O O O O O Si Si Si O Si O Si Si O Si O O O O Si O Si Si O O O O O O Si O O Hf O O O O O O O Hf O O Hf O O Hf Hf Hf Hf O O O O O Hf O O O O O Hf O Hf Hf Hf O Hf O Hf Hf O O O Hf O Hf Hf O O O O Hf O O O O O O Hf O O Hf O O Hf O O Hf Hf O O O O O O O Y O Ba Y Ba", "tags": "100011000101101101011011100110011111000111001110001001111000010000000100112112122211122211122211212112212121122112112112212212222112221121122211111111111", "positions_angstrom": [[1.264, 3.384, 10.072], [8.499, 0.38, 6.419], [6.005, 5.307, 8.011], [9.253, 5.872, 6.954], [4.857, 1.849, 11.566], [6.952, 4.107, 9.968], [2.183, 1.842, 8.199], [8.112, 10.235, 7.862], [0.698, 2.908, 6.279], [6.278, 8.795, 9.007], [9.8, 2.844, 7.126], [10.015, 6.244, 10.616], [1.001, 1.947, 9.324], [5.594, 0.103, 7.392], [2.146, 6.005, 11.022], [7.482, 1.286, 12.123], [1.512, 9.627, 7.868], [6.634, 8.147, 10.422], [10.091, 1.973, 8.463], [9.464, 7.434, 9.687], [4.407, 3.869, 9.823], [7.318, 10.379, 5.407], [6.403, 0.758, 9.899], [4.463, 3.418, 11.396], [6.147, 6.644, 10.928], [7.854, 5.862, 6.121], [1.434, 7.113, 6.104], [0.977, 0.64, 10.322], [2.935, 8.214, 9.787], [1.994, 0.681, 5.839], [9.397, 4.352, 7.492], [0.336, 9.704, 10.834], [8.872, 0.614, 12.685], [1.669, 4.44, 11.254], [4.741, 2.911, 14.95], [6.168, 9.32, 11.507], [5.011, 2.874, 6.204], [5.503, 6.865, 5.903], [4.252, 7.87, 5.911], [8.209, 7.99, 10.509], [8.43, 0.165, 14.2], [9.491, 10.007, 11.684], [9.069, 6.907, 8.217], [4.816, 9.271, 5.195], [10.435, 8.72, 9.601], [3.655, 7.74, 12.338], [6.757, 5.114, 11.256], [2.5, 8.381, 8.26], [2.096, 2.129, 6.595], [8.59, 2.023, 6.396], [2.498, 7.623, 11.251], [5.71, 4.23, 5.623], [5.738, 3.947, 8.887], [9.695, 5.71, 12.144], [8.143, 5.13, 12.05], [6.064, 0.619, 11.572], [0.379, 4.51, 12.24], [1.685, 7.072, 7.724], [0.053, 6.23, 5.986], [9.991, 10.393, 6.113], [1.025, 9.971, 6.338], [5.569, 4.386, 12.131], [6.66, 10.376, 8.574], [6.28, 5.552, 6.41], [3.852, 8.416, 7.378], [5.303, 1.534, 5.322], [3.381, 3.003, 6.17], [5.571, 2.79, 7.748], [1.128, 8.597, 5.51], [2.96, 3.679, 12.005], [5.718, 0.02, 5.769], [2.946, 6.941, 5.419], [8.667, 2.822, 15.422], [8.165, 9.259, 17.22], [6.373, 9.204, 20.6], [9.866, 6.539, 13.447], [2.244, 7.974, 17.146], [6.37, 3.957, 20.601], [9.629, 5.369, 16.67], [8.123, 3.631, 22.412], [8.123, 8.882, 22.413], [4.621, 5.071, 20.895], [6.415, 5.301, 16.631], [1.076, 10.473, 18.712], [9.978, 1.52, 18.419], [9.872, 9.205, 20.597], [1.129, 1.189, 22.36], [8.121, 10.32, 20.887], [10.224, 1.516, 14.929], [2.784, 1.435, 18.347], [8.097, 4.082, 16.93], [9.875, 1.23, 20.406], [4.623, 1.189, 22.359], [2.869, 3.958, 20.602], [8.012, 0.076, 18.752], [6.372, 0.185, 16.641], [4.623, 10.319, 20.888], [4.717, 0.12, 18.754], [1.12, 3.629, 22.42], [0.953, 10.314, 14.95], [4.599, 7.776, 18.28], [6.372, 6.481, 20.41], [2.871, 7.735, 21.992], [4.37, 2.597, 18.044], [2.871, 2.482, 21.987], [4.765, 3.988, 16.598], [9.872, 2.484, 21.988], [6.487, 2.767, 16.778], [1.119, 9.558, 16.738], [1.117, 8.882, 22.414], [1.122, 5.069, 20.894], [9.775, 6.552, 18.244], [5.532, 0.226, 13.328], [2.874, 1.235, 20.4], [9.988, 8.265, 17.063], [2.969, 6.406, 18.176], [4.618, 3.629, 22.416], [6.345, 6.661, 18.22], [4.673, 9.307, 16.99], [9.875, 3.954, 20.601], [8.115, 1.192, 22.357], [1.101, 5.735, 18.732], [1.128, 6.441, 22.364], [1.121, 10.321, 20.886], [8.088, 5.314, 18.737], [2.876, 6.485, 20.407], [2.87, 9.209, 20.605], [9.871, 6.481, 20.41], [8.124, 6.441, 22.365], [3.216, 5.264, 16.545], [6.338, 1.444, 18.285], [6.37, 1.231, 20.401], [4.623, 8.878, 22.413], [6.373, 7.733, 21.992], [1.215, 2.686, 15.081], [8.345, 2.654, 18.379], [9.872, 7.737, 21.989], [8.073, 7.83, 18.603], [1.13, 2.545, 18.209], [6.37, 2.484, 21.985], [8.124, 5.071, 20.892], [4.622, 6.438, 22.369], [4.188, 8.973, 15.153], [9.714, 0.389, 16.772], [4.726, 5.287, 18.744], [6.524, 8.164, 16.669], [10.036, 1.697, 12.935], [2.966, 0.192, 16.812], [5.251, 8.52, 13.431], [1.359, 8.756, 11.692], [1.071, 5.254, 14.898], [6.659, 1.611, 14.794], [2.988, 1.154, 13.944]]}, "run_times": ["melt and quench of 2 cells with the learned potential PET-MAD, 64 runs (153 atoms): 1,870 to 5,090 s each on 4 vCPUs (AMD EPYC, Intel Xeon).", "r²SCAN relaxation, 128 runs (153 atoms): 103 to 1,250 s each on 16 vCPUs (AMD EPYC, Intel Xeon).", "HSE06 single point, 4 runs (153 atoms): 381 to 768 s each on 16 vCPUs (AMD EPYC, Intel Xeon)."]}